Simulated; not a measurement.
{"title": "Selective deposition: the packing of a layer of BuPO₃H₂ [butylphosphonic acid] on amorphous MoO₃ with 4.1 OH per nm² (a model of molybdenum's native oxide)", "series": [{"series": "Selective deposition: a layer of BuPO₃H₂ [butylphosphonic acid] on each surface", "what_changes": "the surface"}, {"series": "Selective deposition: a layer of each inhibitor on amorphous MoO₃ with 4.1 OH per nm² (a model of molybdenum's native oxide)", "what_changes": "the inhibitor"}], "layer": "a layer of PC₄H₁₀O₃ from BuPO₃H₂, held by O–Mo bonds, in place of some of the face's OH", "equation": "BuPO₃H₂ + OH* → PC₄H₁₀O₃* + H₂O", "notation": "A star marks what is bound to the surface.", "method": {"slab": "The slab is a free film of fixed area, which a learned potential quenched from the melt, gave three split water molecules on top, and annealed. r²SCAN+rVV10 then relaxed it, and found no lower form in three anneals of 2 ps from 600 K. Its lower part is held, and its back is bare. For this record DFT relaxed all but the 43 held atoms of the slab's 105 (Mo₂₄H₆O₇₅), in a periodic cell of 13.00 by 13.00 Å at 120° (1.46 nm²) that is 35 Å high.", "dft": "Plane-wave PAW DFT, with a cutoff of 540 eV (around which the plane waves fade out), the Γ point alone, Gaussian smearing of 0.01 eV and a dipole correction. Each gas is one molecule in a box, at the same cutoff. Structures were converged on r²SCAN+rVV10's own forces, nearly always to 0.04 eV/Å, and to 0.1 unless a doubt says otherwise, by our optimiser, in which a learned potential only chooses the next point. Each energy is then a single point with a search for lower electronic states, magnetic ones included. The values in HSE06-D3(BJ), optB88-vdW, rev-vdW-DF2 and ωB97M-V are such single points on r²SCAN+rVV10's structures, and not those methods' own minima or saddles.", "form": "Its form is the product of a first reaction on the clean face: condensation of its O–H with the face's O–H group. Our rule on r²SCAN+rVV10's rates picked it as the likeliest to last, of the forms that were calculated.", "search": "Molecules were added one at a time, from 405 starts in all, which the potential PET-MAD (PET-MAD-S 1.6, learned from r²SCAN without spin), with D3(BJ) added, relaxed and ranked. In that search each took the lowest site that was left, and the earlier ones kept theirs, though DFT may have preferred other sites at each coverage. The best were also annealed from 450 K with a second learned potential. At each listed coverage DFT took a few steps from the best few of each search, and relaxed the lowest. A lower packing may exist.", "lower_forms": "In r²SCAN+rVV10, the search for a precursor's reactions on this layer found the cell with 4 molecules 0.36 eV lower, the cell with 5 molecules 0.03 eV lower and the layer with a hole 0.36 eV lower. DFT relaxed each such form, in which molecules or protons have moved. The energies below are the lowest forms', but the structures, their other properties and the run times are the first search's. ωB97M-V wasn't run on all those forms, so some energies lack it."}, "known_errors": ["This method's transition states missed our check against measurements: r²SCAN+rVV10 put 18 of 19, mostly of small molecules on silicon and metals, lower against the gas than experiments do, and was off by 0.38 eV on average (76% of their mean size, or 3.7 decades in a rate at 250 °C), and rev-vdW-DF2 by 0.30 eV (59%). A second check judged r²SCAN+rVV10's mean errors by pass marks that we fixed beforehand. Its measurements are mostly of small molecules, and its desorptions mostly of weakly bound ones, near 200 K. The 55 free-energy barriers to desorption from metals were 22% off, mostly too high, which passes, but is no better than guessing one value for all (rev-vdW-DF2 was 30% off, mostly too low, and misses). Without Au and Ag r²SCAN+rVV10's error is 32%, which would miss. The 31 on bare oxides and graphite were 18% off, which passes (rev-vdW-DF2 was 29% off, and misses). The 20 prefactors of desorption were 1.5 decades off, mostly too high, which only just passes, but is no better than guessing one value for all. The 16 free-energy barriers to a first reaction on metals were 26% off, mostly too low, which misses (rev-vdW-DF2 was 26% off, mostly too low, and misses). The 14 free-energy barriers to a layer's decomposition on metals were 51% off, mostly too high, which misses, and is no better than guessing one value for all (rev-vdW-DF2 was 50% off, and misses). The worst was four times too high, in a perfect layer that left its fragments no free site, and 3 more layers gave no value. The 10 chances that a precursor reacts at a collision were 4.2 decades off, too high in 8, which misses, and is no better than guessing one value for all (rev-vdW-DF2 was 4.0 decades off, too high in 8, and misses). About half of those references are our estimates from the dose that saturates a face, whereas the calculation is for its best site. The 12 chances that H₂ or CH₄ reacts at a collision with a metal were 1.6 decades off, too high in 12, which passes (rev-vdW-DF2 was 1.0 decades off, too high in 10, and passes). The 43 full layers' densities were 27% off, which misses. On metals the outcome was right for 42 of 43 molecules that react on heating, and 18 of 27 that leave whole, which misses. Another 5 of its slowest cases hadn't ended. No rate was checked for a precursor of Mo, Ru or Hf, on a native oxide, or for any precursor on a layer.", "Of 30 random early layers that were searched again, twice as hard and from another seed, 28 (nine on conductors) were compared in r²SCAN+rVV10, as the other two had since been given another form. The full layer's count changed in 10 (36%), by one molecule in seven and by two in three, so its density is rough. At the same coverage the mean energy of adding moved by 0.05 eV on average (4% of its mean size), either way. The first molecule's moved by over 0.1 eV in five, and by 0.69 eV (32%) at most.", "This is one patch of 1.5 nm² of one glass, whose sites differ from each other and from other patches'. It has a hollow about 5 Å deep. All of its Mo is Mo(VI), where a real native oxide has lower oxides and the metal beneath it, which can take or give electrons.", "Every molecule takes one form, that of the first on the clean face, and counts only if it lies about as close to the face as that. Later reactions, such as further bonds to the face or cross-links, are left out, as are the barriers to adding each molecule. The cell holds a whole number of molecules, so the density comes in steps of 0.68 per nm². A real layer has disorder and gaps that so small a cell can't show.", "Energies are electronic ones, extrapolated to no smearing, with no zero-point, thermal or entropy terms and no spin–orbit coupling. They hold for this slab and coverage, and the slab's size wasn't varied for this case.", "These are calculated steps on ideal slabs, and no forecast of whether or where a film grows, even where the methods agree. A rule that we built on such steps called 22 of 50 published cases of selective deposition rightly (44%), where always saying “no selectivity” gets 25."], "doubts": ["Some of these results are doubtful; see the notes after them."], "coverages": {"about": "An energy of adding is the equation's, for each molecule that was added since the row before, and is negative where that is favourable. Heights are those of each molecule's top atom above the clean face's four highest heavy atoms. The hidden share and the widest opening (a circle's diameter) are of the molecules' van der Waals spheres, seen from straight above. The spacing is the mean distance to the nearest molecule's foot. Charges are Bader's, for each molecule's largest fragment. All but the energies are r²SCAN+rVV10's.", "in_order": [{"molecules": 0, "per_nm2": 0.0, "protons_on_the_face": {"O–H": 6}, "dipole_e_Å": 0.27, "levels_from_the_vacuum_eV": {"highest_filled": -8.36, "lowest_empty": -6.07}}, {"molecules": 1, "per_nm2": 0.7, "energy_of_adding_eV": {"r²SCAN+rVV10": -0.97, "rev-vdW-DF2": -0.87, "optB88-vdW": -1.01, "HSE06-D3(BJ)": -1.05, "ωB97M-V": -0.83}, "bonds_to_the_face": {"O–Mo": {"for_each_molecule": 2.0, "mean_Å": 2.25}}, "hydrogen_bonds": {"its O–H to the face's O": {"for_each_molecule": 2.0, "mean_Å": 1.66}}, "formulas_after_protons_moved": {"PC₄H₁₁O₃": 1}, "heights_Å": [4.3], "spacing_Å": 13.0, "hidden_share": 0.26, "widest_opening_Å": 7.7, "charge_e": 0.13, "protons_on_the_face": {"O–H": 4}, "dipole_e_Å": 0.9, "levels_from_the_vacuum_eV": {"highest_filled": -7.58, "lowest_empty": -5.21}}, {"molecules": 2, "per_nm2": 1.4, "bonds_to_the_face": {"O–Mo": {"for_each_molecule": 1.5, "mean_Å": 2.1}}, "hydrogen_bonds": {"its O–H to the face's O": {"for_each_molecule": 1.0, "mean_Å": 1.89}}, "formulas_after_protons_moved": {"PC₄H₁₀O₃": 1, "PC₄H₁₁O₃": 1}, "heights_Å": [3.5, 4.4], "spacing_Å": 5.3, "hidden_share": 0.52, "widest_opening_Å": 4.9, "charge_e": -0.19, "protons_on_the_face": {"O–H": 3}, "dipole_e_Å": 0.63, "levels_from_the_vacuum_eV": {"highest_filled": -7.86, "lowest_empty": -5.43}}, {"molecules": 3, "per_nm2": 2.0, "bonds_to_the_face": {"O–Mo": {"for_each_molecule": 1.3, "mean_Å": 2.05}}, "hydrogen_bonds": {"its O–H to the face's O": {"for_each_molecule": 0.7, "mean_Å": 1.87}}, "formulas_after_protons_moved": {"PC₄H₁₀O₃": 2, "PC₄H₁₁O₃": 1}, "heights_Å": [2.7, 3.8, 3.9], "spacing_Å": 4.1, "hidden_share": 0.77, "widest_opening_Å": 3.9, "charge_e": -0.31, "protons_on_the_face": {"O–H": 2}, "dipole_e_Å": 0.52, "levels_from_the_vacuum_eV": {"highest_filled": -7.82, "lowest_empty": -5.57}}, {"molecules": 4, "per_nm2": 2.7, "energy_of_adding": "In r²SCAN+rVV10 it's -0.22 eV between the first search's packings, and -0.58 between the lowest forms found. What lowered one of the two cells may lower the other too, so it probably lies between those.", "bonds_to_the_face": {"O–Mo": {"for_each_molecule": 1.2, "mean_Å": 2.01}, "P–Mo": {"for_each_molecule": 0.2, "mean_Å": 2.72}}, "hydrogen_bonds": {"its O–H to the face's O": {"for_each_molecule": 0.8, "mean_Å": 1.66}}, "formulas_after_protons_moved": {"PC₄H₁₀O₃": 3, "PC₄H₁₁O₃": 1}, "heights_Å": [2.9, 3.9, 4.1, 5.6], "spacing_Å": 4.3, "hidden_share": 0.85, "widest_opening_Å": 2.6, "charge_e": -0.35, "protons_on_the_face": {"O–H": 1}, "dipole_e_Å": 0.82, "levels_from_the_vacuum_eV": {"highest_filled": -7.53, "lowest_empty": -5.46}}, {"molecules": 5, "per_nm2": 3.4, "is": "the full layer", "bonds_to_the_face": {"O–Mo": {"for_each_molecule": 1.4, "mean_Å": 2.04}, "P–Mo": {"for_each_molecule": 0.2, "mean_Å": 2.72}}, "hydrogen_bonds": {"its O–H to the face's O": {"for_each_molecule": 0.8, "mean_Å": 1.68}}, "formulas_after_protons_moved": {"PC₄H₁₀O₃": 4, "PC₄H₁₁O₃": 1}, "heights_Å": [3.2, 4.0, 4.2, 5.9, 6.0], "spacing_Å": 3.8, "hidden_share": 0.94, "widest_opening_Å": 1.7, "charge_e": -0.4, "dipole_e_Å": 1.11, "levels_from_the_vacuum_eV": {"highest_filled": -7.26, "lowest_empty": -5.09}}]}, "full_layer": {"criterion": "By our own criterion the layer is full once further molecules would each gain over 0.5 eV less than the first, on average. That is the least limit that we use.", "molecules": 5, "per_nm2": 3.4, "beyond": "The search saw no open site left of the sort that this form needs.", "count_by_each_method_among_the_listed_coverages": {"r²SCAN+rVV10": 5, "rev-vdW-DF2": 5, "optB88-vdW": 5, "HSE06-D3(BJ)": 3}}, "values": [{"quantity": "the energy of adding the first molecule", "eV": {"r²SCAN+rVV10": -0.97, "rev-vdW-DF2": -0.87, "optB88-vdW": -1.01, "HSE06-D3(BJ)": -1.05, "ωB97M-V": -0.83}, "agreement": "The slab's 5 methods with dispersion agree on the sign, and span 0.22 eV, or 23% of r²SCAN+rVV10's value."}, {"quantity": "the mean energy of adding a molecule, up to the full layer", "eV": {"r²SCAN+rVV10": -0.8, "rev-vdW-DF2": -0.69, "optB88-vdW": -0.93, "HSE06-D3(BJ)": -0.81, "ωB97M-V": -0.81}, "agreement": "The slab's 5 methods with dispersion agree on the sign, and span 0.24 eV, or 30% of r²SCAN+rVV10's value."}], "notes": ["HSE06-D3(BJ)'s values are less sure, since the program warned of the clean slab, the cell with 1 molecule, the cell with 2 molecules, the cell with 3 molecules, the cell with 4 molecules, the cell with 5 molecules and the layer with a hole (dispersion reference change)."], "structure": {"about": "The full layer as r²SCAN+rVV10 relaxed it, in Å, without the hydrogens on carbon. The vacuum lies along +z.", "cell_in_the_plane": [[13.0, 0.0], [-6.5, 11.26]], "molecules": ["C -0.51 9.27 22.87; C -1.35 8.77 21.71; C -1.35 9.75 20.54; C -2.28 9.27 19.42; P -2.22 10.23 17.93; O -2.89 9.65 16.67; O -3.00 11.57 18.06; O -0.71 10.46 17.72; H -0.40 10.88 16.87", "C 6.46 16.50 19.18; C 6.88 15.14 19.71; C 5.90 14.04 19.33; C 6.33 12.66 19.83; P 5.16 11.37 19.41; O 4.87 11.58 17.87; O 5.64 9.99 19.74; O 3.84 11.65 20.16; H 3.26 12.42 19.79", "C 3.76 2.45 20.99; C 4.50 2.91 19.74; C 5.79 2.12 19.52; C 6.43 2.46 18.18; P 8.13 1.91 17.99; O 8.65 2.57 16.66; O 8.90 2.24 19.22; O 8.18 0.36 17.67; H 8.66 0.13 16.85", "C 2.82 8.08 20.86; C 3.19 7.39 19.56; C 2.42 7.96 18.37; C 2.63 7.11 17.11; P 1.76 7.70 15.67; O 2.60 8.22 14.48; O 1.07 6.49 14.98; O 0.75 8.81 16.08; H -0.02 8.44 16.58", "C -6.99 5.13 22.86; C -5.85 5.18 21.86; C -6.09 6.22 20.77; C -4.99 6.22 19.70; P -5.27 7.45 18.45; O -4.16 7.42 17.41; O -6.66 7.07 17.85; O -5.33 8.84 19.12; H -6.25 9.35 19.36"], "atoms_of_the_face_that_they_are_bonded_to": "Mo 9.63 4.23 16.35; Mo -2.69 7.69 15.91; Mo 1.92 6.77 13.12; Mo -4.42 11.70 16.66; Mo 5.05 10.60 16.21; H 5.82 7.84 17.46"}, "notes_on_the_results": {"doubts": ["A proton moved as the first molecule relaxed, so that its energy is that of PC₄H₁₁O₃, and not quite its equation's.", "Its first molecule's energy is -0.97 eV in r²SCAN+rVV10, where the separate calculation of its reactions on the clean face gave -0.24, at another site or in another pose or cell.", "D3's coefficients for Mo switch near these structures, by a step of about 0.18 eV for each such atom, so HSE06-D3(BJ)'s values are less sure."]}, "run_times": ["search for a layer's packing with the learned potential PET-MAD and D3(BJ), 6 runs (123 to 213 atoms): 4 to 695 s each on 32 vCPUs (Intel Xeon).", "r²SCAN+rVV10 relaxation, with the learned potential PET-MAD choosing the steps, 11 runs (105 to 185 atoms): 26 to 914 s each on 16 vCPUs (AMD EPYC, Intel Xeon).", "r²SCAN+rVV10 single point, with a search for lower electronic states, 8 runs (105 to 185 atoms): 216 to 547 s each on 16 vCPUs (AMD EPYC, Intel Xeon).", "anneals by molecular dynamics, and relaxations with a learned potential, and not DFT, 5 runs (121 to 185 atoms): 118 to 206 s each on one shared H100.", "r²SCAN+rVV10 start of a relaxation, with the learned potential PET-MAD choosing the steps, 25 runs (121 to 185 atoms): 129 to 1,273 s each on 16 vCPUs (AMD EPYC, Intel Xeon).", "r²SCAN+rVV10 relaxation of a molecule in the DFT code, with the learned potential PET-MAD choosing the steps, 2 runs (3 to 19 atoms): 30 to 40 s each on 8 vCPUs (AMD EPYC, Intel Xeon).", "r²SCAN+rVV10 single point of a molecule in the DFT code, with a search for lower electronic states, 2 runs (3 to 19 atoms): 20 to 58 s each on 8 vCPUs (AMD EPYC, Intel Xeon).", "search for a layer's weakest molecule with the learned potential PET-MAD and D3(BJ) (195 atoms): 132 s on 16 vCPUs (Intel Xeon).", "rev-vdW-DF2 single point, with a search for lower electronic states, 6 runs (105 to 185 atoms): 49 to 108 s each on 16 vCPUs (AMD EPYC).", "optB88-vdW single point, with a search for lower electronic states, 6 runs (105 to 185 atoms): 60 to 110 s each on 16 vCPUs (AMD EPYC, Intel Xeon).", "HSE06-D3(BJ) single point, with a search for lower electronic states, 6 runs (105 to 185 atoms): 493 to 1,695 s each on 16 vCPUs (AMD EPYC, Intel Xeon).", "ωB97M-V single point, with a search for lower electronic states, 5 runs (105 to 185 atoms): 2,514 to 5,279 s each on 16 vCPUs (AMD EPYC, Intel Xeon).", "a run of the DFT code that needed more memory (153 atoms): 506 s on 16 vCPUs (AMD EPYC).", "ωB97M-V single point, with a search for lower electronic states (153 atoms): 3,462 s on 32 vCPUs (Intel Xeon).", "rev-vdW-DF2 single point of a molecule in the DFT code, with a search for lower electronic states, 2 runs (3 to 19 atoms): 15 to 37 s each on 8 vCPUs (AMD EPYC, Intel Xeon).", "optB88-vdW single point of a molecule in the DFT code, with a search for lower electronic states, 2 runs (3 to 19 atoms): 15 to 42 s each on 8 vCPUs (AMD EPYC, Intel Xeon).", "HSE06-D3(BJ) single point of a molecule in the DFT code, with a search for lower electronic states (19 atoms): 9 s on one H200.", "ωB97M-V single point of a molecule in the DFT code, with a search for lower electronic states (19 atoms): 14 s on one H200.", "HSE06-D3(BJ) single point of a molecule in the DFT code, with a search for lower electronic states (3 atoms): 15 s on 8 vCPUs (Intel Xeon).", "ωB97M-V single point of a molecule in the DFT code, with a search for lower electronic states (3 atoms): 57 s on 8 vCPUs (Intel Xeon)."]}